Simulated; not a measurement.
{"material": "amorphous B₄₆H₂₉C₁₅N₁₀ at 1.851 g/cm³", "nominal_atomic_percent": {"B": 46.0, "C": 15.0, "H": 29.0, "N": 10.0}, "how_its_cells_were_made": "Learned potentials (NEPs) cooled 6 melts of about 126 atoms (starting temperature 3000 to 3700 K) at 7 to 32 K/ps, at the stated density. Of several coolings of each, the amorphous one of lowest energy was annealed by the learned potential PET-MAD. The amorphous ones were 6 from NEP89. VASP, in r²SCAN+rVV10 without spin, then relaxed each glass's atoms at 0 K. Springs hindered gas molecules from forming while it was hot. The density is an input. So fast a quench leaves far more dangling bonds than a real film has, and the composition may really crystallise or unmix.", "cell": "Number 2 of 5. One cell's values scatter about the glass's.", "atoms_in_the_cell": {"B": 58, "C": 19, "H": 36, "N": 12}, "structure": {"method": "A learned potential's quench, last relaxed in r²SCAN+rVV10 by our DFT code.", "cubic_cell_side_angstrom": 9.832, "positions_angstrom": {"B": [[7.08, 8.23, 1.54], [9.06, 1.45, 7.73], [8.0, 0.16, 3.36], [7.7, 7.53, 9.79], [1.85, 4.83, 7.36], [3.81, 8.65, 7.33], [2.61, 1.9, 9.74], [1.05, 6.74, 1.13], [6.7, 8.21, 8.46], [9.72, 8.42, 2.5], [5.25, 5.34, 4.32], [5.52, 8.94, 7.29], [8.19, 8.5, 6.23], [8.42, 9.02, 0.75], [6.25, 6.4, 6.14], [3.84, 7.11, 5.35], [8.92, 3.95, 8.3], [9.13, 1.42, 3.57], [5.62, 2.66, 2.31], [1.23, 9.07, 7.04], [6.31, 1.38, 3.4], [7.85, 1.65, 0.73], [9.37, 8.36, 7.54], [6.1, 0.65, 6.7], [0.74, 6.45, 3.63], [7.26, 1.51, 7.64], [6.12, 1.28, 1.37], [9.24, 4.84, 0.39], [1.37, 3.35, 7.99], [5.62, 5.41, 1.84], [1.78, 7.22, 8.57], [1.87, 4.58, 9.65], [8.27, 8.89, 8.88], [3.64, 6.22, 8.6], [6.81, 3.18, 3.69], [0.68, 9.04, 0.09], [6.53, 9.03, 5.85], [8.2, 3.62, 1.14], [9.69, 0.0, 8.48], [7.66, 1.46, 4.45], [6.32, 0.26, 8.45], [7.26, 0.16, 1.83], [9.38, 0.03, 6.67], [0.96, 6.66, 6.07], [1.51, 4.48, 4.91], [1.06, 2.07, 3.78], [9.17, 2.58, 2.26], [8.94, 0.81, 1.97], [7.77, 0.64, 6.07], [5.95, 7.68, 0.31], [9.06, 1.92, 5.12], [8.1, 0.84, 9.06], [8.98, 7.91, 4.87], [6.58, 2.85, 0.75], [1.12, 4.41, 2.36], [6.66, 4.06, 1.98], [5.09, 0.89, 9.56], [5.57, 9.27, 1.4]], "C": [[1.34, 2.96, 5.12], [6.19, 4.19, 4.81], [9.81, 9.47, 1.39], [4.92, 5.53, 9.06], [8.16, 6.01, 9.65], [0.9, 7.59, 7.29], [2.67, 9.72, 6.94], [5.13, 6.3, 0.58], [8.53, 8.49, 3.52], [9.05, 5.4, 8.63], [9.83, 2.82, 7.47], [4.33, 9.03, 2.37], [1.05, 5.16, 1.0], [9.8, 3.01, 5.92], [6.69, 7.76, 6.87], [8.08, 3.72, 2.8], [7.09, 5.1, 5.76], [4.04, 2.86, 2.47], [7.48, 7.51, 2.91]], "H": [[4.73, 4.46, 9.21], [1.81, 1.2, 0.5], [4.13, 6.61, 0.93], [7.9, 6.52, 2.73], [3.78, 0.1, 2.59], [2.82, 0.22, 5.9], [5.27, 1.38, 6.26], [7.86, 3.55, 8.61], [1.78, 1.11, 3.58], [3.67, 3.6, 1.74], [3.13, 7.26, 4.41], [1.35, 2.45, 1.65], [3.78, 3.24, 3.46], [6.62, 7.4, 3.57], [3.42, 7.76, 6.28], [3.59, 8.16, 9.31], [2.82, 0.79, 7.54], [7.44, 4.57, 6.65], [8.0, 5.43, 5.24], [3.61, 8.34, 1.91], [6.1, 8.82, 4.78], [5.22, 8.74, 0.16], [6.05, 3.15, 9.57], [9.27, 3.94, 5.67], [4.64, 8.6, 3.32], [4.2, 6.47, 2.95], [5.38, 0.89, 3.94], [8.61, 4.56, 3.23], [5.8, 5.61, 8.42], [2.1, 2.49, 5.76], [5.57, 3.58, 5.49], [3.49, 1.94, 2.32], [0.02, 6.04, 8.34], [7.24, 5.43, 9.7], [6.85, 2.61, 7.61], [0.54, 0.02, 5.9]], "N": [[2.14, 3.22, 9.24], [2.27, 5.65, 8.57], [1.24, 7.7, 0.05], [0.25, 7.0, 4.88], [0.67, 7.23, 2.44], [0.87, 2.93, 2.41], [1.25, 5.1, 3.62], [1.71, 5.4, 6.06], [3.87, 1.39, 9.49], [4.86, 5.7, 3.01], [3.33, 7.68, 8.45], [4.98, 6.32, 5.42]]}}, "density": {"method": "It's an input.", "g_per_cm3": 1.85}, "pressure": {"method": "The static pressure at that density, in r²SCAN+rVV10 by our DFT code.", "known_error": "It was within 1.5 GPa of VASP's in 19 films. It depends on the quench, and isn't a prediction of a deposited film's stress.", "gpa": 0.6}, "thermal_conductivity": {"method": "Calculated by the harmonic theory of Allen and Feldman, in r²SCAN+rVV10 without spin, by our plane-wave PAW DFT code. That relaxed the cell's atoms again at its volume, to 0.003 eV/Å, and found its force constants by perturbation theory, at 500 eV and the k-point (¼, ¼, ¼). They were interpolated to 4×4×4 wavevectors. The long-ranged forces of the Born charges are left out in this cell, and the levels there are smeared by 0.05 eV. A mode's diffusivity sums its couplings to the others by the heat flux, and we gave that sum's delta function a Gaussian's standard deviation of 2.2 meV, which is four spacings of the lower half of the modes. The modes have Bose–Einstein statistics, and the structure is frozen at every temperature. Anharmonicity, the long free paths of sound waves, any electrons' heat and a film's interfaces are left out.", "known_error": "It failed its check, and can read far too low. For 17 films of silicon nitride, silicon and carbon at room temperature, it gave a median 0.7 of the measured value, and 0.4 to 1.0 for eight in ten. It told them apart no better than one constant does. Hydrogenated silicon came out at a third of the measured value, and a bulk diamond-like carbon at under a tenth. Three carbon films read 0.8 to 1.5 at room temperature, and 0.4 to 0.9 at 100 K.", "cautions": ["Some of these results are doubtful; see the notes after them."], "at_300_k_w_per_m_k": 0.971, "along_x_y_and_z_at_300_k_w_per_m_k": [0.641, 1.04, 1.23], "by_temperature_w_per_m_k": {"100 K": 0.337, "150 K": 0.537, "200 K": 0.71, "250 K": 0.855, "300 K": 0.971, "400 K": 1.14, "500 K": 1.25, "600 K": 1.32}, "notes_on_the_results": {"cautions": ["In this cell, halving or doubling the Gaussian changes the value at 100 K by 20%.", "Its response to a field was very uneven, or off by over 10% by the program's estimate, so it was run again without the field."]}}, "notes_on_the_results": {"remarks": ["One melt gave no relaxation. The relaxation stalled."]}, "run_times": ["r²SCAN+rVV10 relaxation, perturbation theory with a field and Allen–Feldman sums in our DFT code (125 atoms): 518 s on 16 vCPUs (AMD EPYC).", "r²SCAN+rVV10 relaxation, perturbation theory and Allen–Feldman sums in our DFT code (125 atoms): 611 s on 16 vCPUs (Intel Xeon)."]}